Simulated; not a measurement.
{"formula": "TiNi2Pt8", "space_group": "C2/m", "property": "magnetic ground state among collinear orders", "method": {"name": "r²SCAN", "program": "dft", "known_error": "On metals of V to Ni other than oxides and halides in our tests, it told rightly whether a magnet has a net moment or is an antiferromagnet in 82 of 96, made strong magnets' net moments 14% too large on average, and gave moments to 13 of 22 that have no magnetic order. Its competing phases and elements may have used any of our builds. Put on one zero, their energies agreed within 0.13 meV per atom in nine of ten, but about one magnetic run in fifty ended in another state."}, "notes": ["The moments are spins alone, and a site's is that within a sphere whose radius is about 0.4 of its atom's shortest bond.", "A label such as Pt1 counts that element's sites, in the structure's order.", "The values with spin–orbit coupling rest on a further run, with no atom moved and the spins started along c. All the others leave it out.", "Moments that are too large can reverse the polarisation's sign, as they do in iron.", "In our tests r²SCAN made most magnetic metals' net moments too large, a few by over half. A weak moment can be several times too large, and even a large one may not be real."], "caution": "Some of these results are doubtful; see the notes after them.", "structure": {"cell": {"a": 13.863, "b": 3.904, "c": 6.154, "beta": 106.48}, "sites": [["Ti", "2a", 0, 0, 0], ["Ni", "4i", 0.2764, 0, 0.3662], ["Pt", "4i", 0.0985, 0, 0.4496], ["Pt", "4i", 0.1818, 0, 0.9192], ["Pt", "4i", 0.3628, 0, 0.8126], ["Pt", "4i", 0.4528, 0, 0.2735]], "relaxed_in": "r²SCAN", "starting_structure": "a calculated one from the Alexandria database"}, "values": {"magnetic_order": "ferromagnetic", "kind_of_order_is_decided_in_this_method": true, "net_moment_μB_per_formula_unit": 2.8, "magnetisation_T": 0.2, "site_moments_μB": {"Ti": -0.13, "Ni": 0.92, "Pt1": 0.21, "Pt2": 0.14, "Pt3": 0.18, "Pt4": 0.13}, "spin_polarisation_at_fermi_level_percent": -30, "with_spin_orbit": {"sizes_of_spin_moments_μB": {"Ni": 0.87, "Pt": 0.14}, "net_spin_moment_μB_per_formula_unit": 2.56}, "without_it_on_the_same_k_points": {"sizes_of_spin_moments_μB": {"Ni": 0.91, "Pt": 0.16}, "net_spin_moment_μB_per_formula_unit": 2.7}, "list_of_orders": [{"order": "parallel spins", "energy_meV_per_magnetic_atom": 0}, {"order": "spins opposed in none of the Ni–Ni pairs at 2.78 Å, none at 4.77 Å and half at 5.95 Å", "energy_meV_per_magnetic_atom": 7.2}, {"order": "spins opposed in none of the Ni–Ni pairs at 2.78 Å, all at 4.77 Å and none at 5.95 Å", "energy_meV_per_magnetic_atom": 8.0}, {"order": "spins opposed in none of the Ni–Ni pairs at 2.78 Å, none at 4.77 Å and all at 5.95 Å", "energy_meV_per_magnetic_atom": 19.3}, {"order": "spins opposed in all of the Ni–Ni pairs at 2.78 Å, all at 4.77 Å and none at 5.95 Å", "energy_meV_per_magnetic_atom": 31}]}, "ground_state": {"method": "r²SCAN", "program": "dft", "energy_above_hull_meV_per_atom": 49}, "notes_on_the_results": {"notes": ["By their coarse meshes of k-points, the list's energies can be several meV off.", "The polarisation is averaged over about 0.1 eV, and is negative since it favours the minority spin.", "This is the lowest state found from 14 collinear starts. The list's distances and energies, per Ni, are from rougher runs with fewer k-points, on the structure relaxed from parallel spins. With the two compared states relaxed and with the full k-points, the best other state (spins opposed in none of the pairs at 2.78 Å, all at 4.77 Å and none at 5.95 Å) lies 6.2 meV per Ni higher. The list leaves out further states, from +24 up."]}}